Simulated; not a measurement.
{"formula": "CrO(AsO4)", "space_group": "P2_1/c", "property": "electric field gradients and quadrupole couplings", "method": {"name": "r²SCAN+U+rVV10 (U = 1 eV on Cr)", "program": "dft", "known_error": "In our tests on 74 crystals, none a known magnet or with a U, 83 quadrupole couplings lay typically 10% from the measured ones, but small ones can be far off, and in four salts with nearly degenerate d orbitals Fe's Mössbauer splittings were mostly 1.6 to 3 times too large."}, "notes": ["The gradients are for atoms at rest. Vzz is the tensor's principal value of largest size. A coupling is the size of eQVzz/h, for the isotope's tabulated quadrupole moment Q (Stone, IAEA, INDC(NDS)-0833, 2021). A site's number counts its element's sites in the structure's order.", "The gradients are those of the magnetic state, whose order, uneven filling of the orbitals or slight distortion can give a site a gradient or an asymmetry that the structure's symmetry forbids. Where it makes a site's atoms differ, the largest is given. An NQR line leaves out the hyperfine field of that order, which would split it.", "The remaining notes are on the crystal's structure and ground state.", "In our tests on oxides, the gap in r²SCAN with a U missed measured ones by 0.5 eV on average, and was about as often too wide as too narrow.", "r²SCAN+U+rVV10 can choose the wrong magnetic order, or give one to a crystal that really has none."], "caution": "The crystal's structure or ground state is in some doubt; see the notes after the results.", "structure": {"cell": {"a": 6.236, "b": 7.985, "c": 8.81, "beta": 134.7}, "sites": [["Cr", "4e", 0.1161, 0.1703, 0.1595], ["As", "4e", 0.3853, 0.748, 0.8426], ["O", "4e", 0.0945, 0.1385, 0.6342], ["O", "4e", 0.1151, 0.6128, 0.6407], ["O", "4e", 0.242, 0.6261, 0.4066], ["O", "4e", 0.3212, 0.1355, 0.4426], ["O", "4e", 0.4847, 0.1333, 0.2363]], "relaxed_in": "r²SCAN+U+rVV10 (U = 1 eV on Cr)", "starting_structure": "a guess, made by putting other elements into another crystal's structure, and relaxing or resizing it with learned potentials"}, "values": {"sites": {"Cr": {"Vzz_1e21_V_per_m2": 7.43, "asymmetry": 0.18, "isotope": "53Cr", "quadrupole_coupling_size_MHz": 27.0, "highest_NQR_line_MHz": 13.5}, "As": {"Vzz_1e21_V_per_m2": -4.19, "asymmetry": 0.54, "Vzz_axis": "at 35° to its shortest bond (to O)", "isotope": "75As", "quadrupole_coupling_size_MHz": 31.5, "highest_NQR_line_MHz": 16.5}, "O1": {"Vzz_1e21_V_per_m2": -4.16, "asymmetry": 0.08, "isotope": "17O", "quadrupole_coupling_size_MHz": 2.57, "highest_NQR_line_MHz": 0.771}, "O2": {"Vzz_1e21_V_per_m2": 13.0, "asymmetry": 0.75, "isotope": "17O", "quadrupole_coupling_size_MHz": 8.06, "highest_NQR_line_MHz": 2.22}, "O3": {"Vzz_1e21_V_per_m2": 13.7, "asymmetry": 0.52, "isotope": "17O", "quadrupole_coupling_size_MHz": 8.5, "highest_NQR_line_MHz": 2.43}, "O4": {"Vzz_1e21_V_per_m2": 13.4, "asymmetry": 0.51, "isotope": "17O", "quadrupole_coupling_size_MHz": 8.29, "highest_NQR_line_MHz": 2.38}, "O5": {"Vzz_1e21_V_per_m2": 13.8, "asymmetry": 0.5, "isotope": "17O", "quadrupole_coupling_size_MHz": 8.51, "highest_NQR_line_MHz": 2.45}}}, "ground_state": {"method": "r²SCAN+U+rVV10", "program": "dft", "energy_above_hull_meV_per_atom": 55, "magnetic_order": "ferromagnetic"}, "notes_on_the_results": {"notes": ["By Löwdin's projections, As's p orbital along the axis of Vzz holds 0.66 electrons, and the two across it 0.65 each on average. These counts move charge from anions to cations, so they compare only between sites with like neighbours, and to about 0.03 electron. In our tests an imbalance of under 0.2 electron followed the gradient poorly.", "The remaining notes are on the crystal's structure and ground state.", "The crystal's strongest bonds, judged by their lengths, formed layers before its relaxation, and now form a three-dimensional network.", "The electrons with a U may settle in several states, and this is the lowest that a search found in this cell."]}, "run_times": {"this_property": ["r²SCAN+U+rVV10 single point with electric field gradients (28 atoms, 120 k-points, spin-polarised): 73 s on 16 vCPUs (AMD EPYC).", "r²SCAN+U+rVV10 single point (28 atoms, 120 k-points, spin-polarised): 68 s on 16 vCPUs (AMD EPYC).", "Together these used 38 vCPU-minutes."]}}